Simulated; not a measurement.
{"formula": "Ti2ZnB2", "space_group": "Cmmm", "property": "Bader charges", "method": {"name": "r²SCAN, with Bader's analysis of the density", "program": "our DFT code", "known_error": "In our tests on over 100 crystals, our DFT code's and VASP's mean charges of an element differed by 0.01 e in the median, and by about 0.3 e at most, in perchlorates, where our DFT code's match a calculation with all the electrons."}, "notes": ["A Bader charge is not an oxidation state: in a salt it's usually smaller, and in an alloy it also counts how the atoms share the space.", "Our own script averages the atoms' charges, and gives any maximum of the density on a bond between two like atoms of a non-metal or metalloid to those atoms.", "Electrons between the atoms, as in an electride, count as an atom's unless the density has a maximum there."], "values": {"mean_charges_e": {"Ti": 1.41, "Zn": -0.68, "B": -1.07}, "mean_basin_volumes_Å3": {"Ti": 9.5, "Zn": 16.6, "B": 10.0}}, "structure": {"cell": {"a": 3.024, "b": 11.325, "c": 3.249}, "sites": [["Ti", "4i", 0, 0.1414, 0], ["Zn", "2c", 0.5, 0, 0.5], ["B", "4j", 0, 0.2877, 0.5]], "relaxed_in": "r²SCAN", "starting_structure": "a calculated one, made by putting other elements into a structure from the Materials Project or the Crystallography Open Database and relaxing it with the learned potential PET-OMat"}, "ground_state": {"method": "r²SCAN", "program": "our DFT code", "energy_above_hull_meV_per_atom": 8, "magnetic_order": "none"}, "run_times": {"this_property": ["Our DFT code, r²SCAN single point with Bader charges (5 atoms, 1,728 k-points): 14 s on 4 vCPUs (AMD EPYC)."]}}